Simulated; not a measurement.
{"material": "amorphous Si₁₃In₁₀As₆S₇₁", "nominal_atomic_percent": {"As": 6.0, "In": 10.0, "S": 71.0, "Si": 13.0}, "how_its_cells_were_made": "A learned potential (a NEP) cooled 6 melts of about 100 atoms (starting temperature 1200 K) at 0.7 K/ps, under 0.3 GPa, and another, PET-MAD, annealed them. VASP, in r²SCAN+rVV10 without spin, then relaxed each glass's atoms and volume at 0 K. The melts were cooled under a load, which was chosen to bring six trial glasses near their measured densities. So fast a quench leaves more disorder than a real glass has, and the composition may really crystallise or unmix.", "cell": "Number 5 of 6. One cell's values scatter about the glass's.", "atoms_in_the_cell": {"As": 6, "In": 10, "S": 71, "Si": 13}, "structure": {"method": "A learned potential's quench, last relaxed in r²SCAN+rVV10 by our DFT code.", "cubic_cell_side_angstrom": 13.864, "positions_angstrom": {"As": [[10.98, 6.78, 7.14], [8.56, 7.29, 11.62], [2.29, 5.24, 7.14], [6.82, 5.38, 6.66], [4.2, 0.61, 12.58], [7.68, 11.69, 9.8]], "In": [[0.86, 1.07, 8.39], [2.62, 7.5, 12.69], [8.37, 6.42, 1.4], [5.26, 13.71, 7.37], [0.64, 11.19, 9.81], [5.11, 8.61, 1.35], [5.12, 5.09, 2.48], [1.1, 5.03, 10.52], [3.35, 7.59, 9.29], [12.93, 2.34, 11.84]], "S": [[7.33, 5.15, 3.74], [12.51, 11.0, 5.57], [10.45, 4.87, 2.09], [7.31, 9.06, 12.36], [6.06, 2.62, 1.89], [1.3, 10.1, 7.74], [3.5, 0.57, 0.84], [8.32, 8.39, 2.93], [7.94, 13.73, 6.86], [4.44, 11.44, 6.76], [2.75, 4.48, 2.25], [5.93, 12.89, 9.83], [7.6, 12.8, 13.12], [5.15, 9.27, 9.49], [13.57, 5.98, 1.28], [8.7, 4.06, 6.7], [5.9, 10.86, 2.02], [12.37, 5.05, 4.75], [6.86, 5.54, 8.96], [13.59, 2.57, 0.33], [2.57, 7.39, 6.92], [9.39, 2.58, 12.82], [11.55, 6.87, 4.91], [13.07, 6.96, 8.11], [9.1, 12.73, 8.16], [7.96, 2.15, 9.59], [3.29, 4.93, 9.13], [10.69, 9.01, 7.47], [2.45, 8.04, 1.27], [1.22, 7.71, 10.66], [3.91, 4.41, 5.79], [1.09, 7.04, 4.08], [13.78, 10.81, 2.23], [13.75, 5.07, 8.2], [12.66, 13.85, 7.56], [4.13, 11.71, 2.65], [9.22, 8.87, 8.88], [11.93, 9.6, 13.36], [7.65, 12.38, 5.17], [6.61, 0.74, 12.59], [10.59, 11.27, 2.52], [10.12, 4.56, 9.95], [7.51, 7.52, 6.22], [4.73, 6.61, 11.51], [12.82, 13.78, 3.93], [12.7, 4.93, 11.88], [7.88, 4.0, 13.04], [9.72, 2.25, 3.97], [2.99, 12.44, 1.1], [2.09, 4.9, 12.87], [12.07, 11.46, 10.26], [4.14, 9.68, 12.86], [0.63, 5.23, 4.85], [12.12, 12.82, 13.6], [1.54, 2.43, 6.48], [9.88, 6.89, 13.34], [10.22, 8.56, 10.66], [11.24, 1.16, 10.54], [4.93, 7.54, 3.77], [1.01, 11.14, 12.22], [1.15, 2.31, 10.51], [4.44, 1.96, 8.43], [9.61, 0.31, 3.37], [6.02, 6.36, 0.49], [4.73, 1.12, 5.17], [1.67, 12.87, 5.58], [8.94, 12.59, 11.65], [9.87, 3.01, 2.02], [4.57, 2.83, 12.44], [2.33, 13.02, 9.09], [7.59, 13.69, 3.65]], "Si": [[2.45, 11.81, 7.27], [5.39, 8.64, 11.49], [6.3, 2.67, 13.73], [12.41, 11.71, 3.59], [8.39, 4.09, 8.79], [9.72, 2.59, 10.7], [12.76, 11.27, 12.24], [3.7, 2.36, 6.49], [13.41, 12.95, 5.83], [12.06, 11.09, 0.98], [0.1, 4.56, 13.6], [1.65, 6.25, 2.14], [7.02, 7.27, 4.14]]}}, "density": {"method": "The volume that VASP's r²SCAN+rVV10 gave after the learned potential's quench.", "known_error": "It was about 4% under the measured density in 32 chalcogenide glasses and films.", "g_per_cm3": 2.64}, "thermal_conductivity": {"method": "Calculated by the harmonic theory of Allen and Feldman, in r²SCAN+rVV10 without spin, by our plane-wave PAW DFT code. That relaxed the cell's atoms again at its volume, to 0.003 eV/Å, and found its force constants by perturbation theory, at 300 eV and Γ. They were interpolated to 4×4×4 wavevectors. The long-ranged forces of the Born charges are left out in this cell, where the filled and empty levels at that k-point, which may be a defect's, lie within 0.5 eV, and the levels there are smeared by 0.05 eV. A mode's diffusivity sums its couplings to the others by the heat flux, and we gave that sum's delta function a Gaussian's standard deviation of 0.68 meV, which is four spacings of the lower half of the modes. The modes have Bose–Einstein statistics, and the structure is frozen at every temperature. Anharmonicity, the long free paths of sound waves, any electrons' heat and a film's interfaces are left out.", "known_error": "It usually reads low, and it failed its check on changes. For about 35 chalcogenide glasses and films at room temperature, it gave a median of about 0.75 of the measured value, and 0.6 to 1.15 for eight in ten. Most bulk selenides read about 0.7, as did Ge₂Sb₂Te₅, the best-measured film, while one laboratory's films and two Te-rich glasses mostly read high. It followed the changes among bulk Ge–Ga–Se glasses, but among like tellurides it did worse than assuming none. Other temperatures are unchecked, and many such glasses soften or crystallise below 600 K.", "cautions": ["Some of these results are doubtful; see the notes after them."], "at_300_k_w_per_m_k": 0.182, "along_x_y_and_z_at_300_k_w_per_m_k": [0.149, 0.136, 0.261], "by_temperature_w_per_m_k": {"100 K": 0.151, "150 K": 0.167, "200 K": 0.175, "250 K": 0.179, "300 K": 0.182, "400 K": 0.185, "500 K": 0.186, "600 K": 0.187}, "notes_on_the_results": {"cautions": ["In this cell, some interpolated modes away from Γ are imaginary, and are left out."]}}, "run_times": ["r²SCAN+rVV10 relaxation, perturbation theory and Allen–Feldman sums in our DFT code (100 atoms): 576 s on 16 vCPUs (AMD EPYC)."]}